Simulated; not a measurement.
{"material": "amorphous SiO₂/largely crystalline HfO₂ with an oxide layer of 75% Ba and 25% Y", "family": "dipole layers between amorphous silica and largely crystalline hafnia", "design": {"dopant": "Ba", "codopant": "Y", "share": 25}, "added_cations_1e14_per_cm2": {"Ba": 5.44, "Y": 1.81}, "method": "Learned potentials made this structure. NEP89 quenched the two films, and PET-MAD relaxed them, and then, with every mass set to 25 u, melted the middle of the stack at 5000 K, held it at 3200 K for 4.5 ps, cooled it to 1400 K in 9 ps and then to 100 K, and relaxed it. r²SCAN at 500 eV (PAW, Γ point, dipole correction) then relaxed it for up to 12 steps, towards 0.12 eV/Å. Atoms tagged 0 stayed where the potentials put them, and those tagged 2 moved as one body. The undoped stacks' and crystalline oxides' values were calculated beforehand in the DFT code, with the same PAW files. A threshold shift is the vacuum step of a blank, which is the same stack with a layer of HfO₂, less this stack's.", "check_against_measurements": "This method missed its check: for six elements, differences between mean shifts were 0.32 V off, where 0.25 was allowed and predicting no change gives 0.44. That supports a large change's direction, and not its size. The other quantities are unchecked. No measured shift was compared for Ba. Measured with Y alone, in other stacks: −0.14 V for 0.1 nm of its oxide, and −0.22 V for 0.7 nm (Zheng et al., IEEE Transactions on Electron Devices, 2022).", "limits": "There is no silicon channel, gate metal or fixed charge, and the layer was put at the interface by hand. The potentials have no explicit long-range electrostatics. PET-MAD's energies favour large dipoles more than r²SCAN's do, so it probably exaggerates differences between layers. The slab's free faces can set its gap. The melt's height is fixed by an assumed volume for each oxide, which the added thickness mostly repeats.", "note": "This is one small glass. Its step scatters from glass to glass by 0.6 to 1.2 V, depending on the layer, so only the mean of many is a prediction. A state's shares are as the DFT code divides it among the atoms, and another division would give other shares.", "zero_of_the_shifts": "The blank only adds HfO₂ to HfO₂, which should shift nothing, yet its vacuum step lies 0.26 ± 0.05 V from that of the stack with no layer, for an unknown cause. So the zero of these shifts is unsure by about that much, and those from the blank were mostly more negative than the measured ones.", "threshold_shift_of_all_cells_V": {"mean": -1.22, "standard_error": 0.086, "cells": 128, "mean_from_the_stack_with_no_layer": -0.955}, "r2SCAN": {"vacuum_step_hafnia_less_silica_eV": -2.124, "slab_gap_eV": 3.006, "highest_filled_state_shares": {"Si": 0.04, "O": 0.95, "Hf": 0.0, "Ba": 0.01, "Y": 0.0}, "lowest_empty_state_shares": {"Si": 0.0, "O": 0.39, "Hf": 0.61, "Ba": 0.0, "Y": 0.0}, "threshold_shift_V": -0.181, "largest_force_left_eV_per_angstrom": 0.168, "dopants": {"Ba": {"effective_coordination_number": 5.72, "oxygen_bond_angstrom": 2.709, "share_of_its_oxygens_on_Si": 0.67, "share_of_its_oxygens_on_Hf": 0.4}, "Y": {"effective_coordination_number": 5.71, "oxygen_bond_angstrom": 2.261, "share_of_its_oxygens_on_Si": 0.42, "share_of_its_oxygens_on_Hf": 0.58}}, "Si_O_Si_bridges": 42, "oxygens_on_one_Si": 12, "O_O_bonds": 0}, "structure_from_the_learned_potentials": {"cell_angstrom": [10.5, 10.5, 30.0], "elements": "Si O Si Si Si O O Si O O Si O O O O O Si O Si O O O O Si O Si Si O O O O Si O O O Si Si Si O O O Si Si Si Si O Si O O O O O O Si O O Si O O O O O O O O O Si O O Si O O Hf Hf O O O O Hf O Hf O O O O O O O Hf O O O O Hf Hf O O O Hf Hf O O Hf Hf O O O Hf O O O O O O O Hf Hf O Hf O O O O O O O O Hf O Hf O Hf Hf O O Hf O Hf O Hf O Hf Hf O O O Ba Ba O O Y Y Ba O O Ba Ba O Ba O O", "tags": "00010100000110000111010101100011010000111011011010101100001101001110101121222121112211121121222212212221221122112221221111221112121121122122111111111111111111111", "positions_angstrom": [[4.517, 4.554, 6.373], [3.075, 4.313, 7.066], [4.161, 9.939, 6.39], [8.489, 9.663, 10.502], [8.043, 7.101, 6.456], [4.32, 0.72, 10.397], [4.951, 3.144, 5.717], [3.866, 0.668, 8.871], [1.1, 3.578, 8.733], [8.564, 9.489, 8.822], [5.426, 1.963, 6.734], [9.724, 6.685, 12.943], [9.284, 0.295, 11.701], [9.339, 2.092, 8.461], [1.422, 2.11, 6.626], [8.844, 5.83, 5.859], [1.598, 0.598, 7.207], [0.182, 9.1, 13.132], [1.96, 1.147, 13.711], [9.388, 8.344, 10.95], [9.036, 8.365, 6.518], [6.095, 5.102, 12.021], [6.899, 2.22, 7.299], [9.025, 6.372, 14.363], [2.257, 0.732, 8.685], [4.851, 5.502, 11.01], [10.426, 7.859, 12.098], [7.51, 6.721, 7.954], [4.508, 1.939, 8.088], [8.569, 0.456, 6.565], [3.749, 10.056, 17.433], [8.856, 9.271, 15.796], [5.689, 4.797, 7.48], [2.438, 2.473, 14.47], [2.621, 10.382, 6.171], [6.006, 6.187, 8.252], [9.541, 4.578, 6.575], [8.461, 1.982, 7.08], [7.049, 10.184, 10.803], [5.731, 6.151, 9.805], [1.41, 7.382, 11.659], [9.264, 9.726, 7.354], [2.642, 6.797, 12.618], [3.743, 9.217, 14.059], [1.624, 3.633, 7.18], [0.32, 1.138, 13.758], [9.813, 10.453, 13.197], [5.227, 0.574, 5.919], [7.433, 6.102, 14.092], [0.638, 4.596, 6.316], [2.18, 5.421, 13.259], [5.017, 7.252, 7.532], [8.744, 10.28, 14.455], [4.073, 0.706, 11.987], [9.304, 4.631, 8.208], [4.519, 5.859, 5.382], [5.155, 7.275, 5.905], [0.322, 10.137, 7.399], [4.255, 9.72, 12.606], [2.442, 1.069, 12.162], [6.736, 7.377, 5.521], [2.62, 10.373, 14.524], [4.384, 8.617, 5.484], [4.37, 9.854, 8.03], [10.161, 9.656, 16.668], [9.756, 3.476, 10.641], [6.4, 4.941, 13.592], [8.979, 3.137, 6.058], [3.966, 6.703, 11.692], [10.008, 3.449, 9.094], [5.098, 5.097, 14.553], [2.951, 7.819, 13.879], [3.688, 2.89, 23.098], [1.912, 6.429, 20.356], [8.931, 1.48, 22.612], [3.69, 1.518, 24.572], [1.94, 4.008, 22.795], [3.642, 7.864, 20.904], [0.189, 2.894, 23.093], [7.133, 2.687, 20.953], [5.51, 1.351, 20.451], [1.658, 10.314, 19.322], [5.436, 1.48, 22.612], [3.685, 6.778, 24.543], [6.048, 0.207, 18.672], [1.9, 5.065, 18.741], [9.108, 10.396, 19.335], [1.943, 9.265, 22.784], [5.344, 6.578, 20.392], [8.851, 2.911, 19.064], [7.188, 4.339, 24.616], [3.68, 3.704, 16.863], [3.684, 4.336, 24.618], [0.191, 8.148, 23.064], [5.436, 5.486, 24.182], [8.936, 4.005, 22.801], [4.88, 1.815, 12.792], [3.694, 9.574, 24.602], [8.941, 0.224, 24.19], [7.309, 9.278, 19.387], [5.436, 4.006, 22.806], [0.19, 4.339, 24.61], [7.191, 8.145, 23.068], [3.724, 3.98, 18.807], [0.187, 6.778, 24.536], [5.434, 6.733, 22.59], [2.116, 2.516, 18.998], [8.921, 6.618, 20.522], [5.445, 9.263, 22.787], [1.94, 6.738, 22.586], [2.06, 7.728, 18.791], [3.653, 5.378, 20.56], [7.185, 1.52, 24.573], [0.192, 9.576, 24.602], [0.19, 1.519, 24.563], [8.777, 1.472, 20.519], [3.692, 8.146, 23.065], [7.185, 6.779, 24.544], [7.013, 3.987, 18.995], [10.425, 5.306, 20.235], [9.743, 5.177, 15.094], [7.475, 4.55, 17.236], [8.932, 6.735, 22.586], [7.195, 9.575, 24.607], [7.257, 5.451, 20.378], [0.304, 3.301, 17.126], [0.181, 7.843, 20.876], [1.94, 5.486, 24.174], [5.321, 5.354, 18.712], [7.185, 2.892, 23.099], [0.234, 2.278, 20.83], [5.602, 10.345, 16.67], [8.938, 5.486, 24.176], [8.692, 7.724, 18.859], [7.161, 7.936, 20.962], [5.443, 0.224, 24.191], [1.944, 1.482, 22.61], [0.372, 3.651, 19.009], [8.94, 9.263, 22.784], [1.943, 0.224, 24.188], [5.429, 8.11, 18.952], [2.188, 1.303, 20.572], [3.513, 9.124, 19.171], [3.891, 0.086, 20.526], [7.473, 9.394, 16.714], [4.0, 4.242, 10.618], [6.167, 6.609, 16.495], [8.622, 2.886, 15.738], [8.932, 7.717, 15.318], [5.864, 1.548, 15.922], [0.099, 8.896, 18.721], [4.682, 2.944, 14.815], [1.748, 3.683, 11.47], [7.151, 0.143, 20.895], [5.414, 2.74, 18.957], [1.738, 5.176, 15.754], [7.131, 2.279, 11.258], [3.753, 2.605, 20.972], [1.72, 1.118, 16.827], [6.944, 3.442, 13.837], [4.92, 9.109, 15.15]]}, "structure_after_r2SCAN": {"cell_angstrom": [10.5, 10.5, 30.0], "elements": "Si O Si Si Si O O Si O O Si O O O O O Si O Si O O O O Si O Si Si O O O O Si O O O Si Si Si O O O Si Si Si Si O Si O O O O O O Si O O Si O O O O O O O O O Si O O Si O O Hf Hf O O O O Hf O Hf O O O O O O O Hf O O O O Hf Hf O O O Hf Hf O O Hf Hf O O O Hf O O O O O O O Hf Hf O Hf O O O O O O O O Hf O Hf O Hf Hf O O Hf O Hf O Hf O Hf Hf O O O Ba Ba O O Y Y Ba O O Ba Ba O Ba O O", "tags": "00010100000110000111010101100011010000111011011010101100001101001110101121222121112211121121222212212221221122112221221111221112121121122122111111111111111111111", "positions_angstrom": [[4.517, 4.554, 6.373], [3.075, 4.313, 7.066], [4.161, 9.939, 6.39], [8.372, 9.499, 10.481], [8.043, 7.101, 6.456], [4.329, 0.636, 10.389], [4.951, 3.144, 5.717], [3.866, 0.668, 8.871], [1.1, 3.578, 8.733], [8.564, 9.489, 8.822], [5.426, 1.963, 6.734], [9.422, 6.336, 12.822], [9.22, 0.009, 11.658], [9.339, 2.092, 8.461], [1.422, 2.11, 6.626], [8.844, 5.83, 5.859], [1.598, 0.598, 7.207], [0.033, 8.693, 13.028], [1.908, 0.732, 13.614], [9.133, 8.071, 10.88], [9.036, 8.365, 6.518], [6.001, 5.273, 12.147], [6.899, 2.22, 7.299], [8.941, 5.993, 14.316], [2.257, 0.732, 8.685], [4.887, 5.253, 10.959], [10.166, 7.485, 11.979], [7.51, 6.721, 7.954], [4.508, 1.939, 8.088], [8.569, 0.456, 6.565], [3.649, 9.492, 17.327], [8.784, 8.876, 15.71], [5.689, 4.797, 7.48], [2.388, 2.046, 14.391], [2.621, 10.382, 6.171], [6.006, 6.187, 8.252], [9.541, 4.578, 6.575], [8.461, 1.982, 7.08], [6.924, 10.023, 10.766], [5.699, 6.046, 9.796], [1.13, 6.973, 11.504], [9.264, 9.726, 7.354], [2.383, 6.374, 12.408], [3.658, 8.757, 13.869], [1.624, 3.633, 7.18], [0.275, 0.712, 13.712], [9.727, 10.076, 13.13], [5.227, 0.574, 5.919], [7.332, 5.718, 14.291], [0.638, 4.596, 6.316], [1.966, 5.0, 13.088], [5.017, 7.252, 7.532], [8.659, 9.899, 14.39], [4.035, 0.319, 11.945], [9.304, 4.631, 8.208], [4.519, 5.859, 5.382], [5.155, 7.275, 5.905], [0.322, 10.137, 7.399], [4.188, 9.28, 12.418], [2.39, 0.66, 12.066], [6.736, 7.377, 5.521], [2.56, 9.923, 14.373], [4.384, 8.617, 5.484], [4.37, 9.854, 8.03], [10.048, 9.296, 16.623], [9.86, 3.428, 10.651], [6.226, 4.72, 13.625], [8.979, 3.137, 6.058], [3.6, 6.182, 11.356], [10.008, 3.449, 9.094], [4.928, 4.769, 14.601], [2.83, 7.392, 13.627], [3.522, 2.29, 22.998], [1.747, 5.87, 20.238], [8.765, 0.88, 22.512], [3.524, 0.918, 24.472], [1.774, 3.408, 22.695], [3.47, 7.297, 20.803], [0.023, 2.294, 22.993], [6.965, 2.118, 20.854], [5.352, 0.777, 20.345], [1.516, 9.744, 19.215], [5.27, 0.88, 22.512], [3.52, 6.178, 24.443], [5.916, -0.357, 18.569], [1.749, 4.503, 18.641], [8.965, 9.817, 19.296], [1.777, 8.665, 22.684], [5.188, 6.008, 20.304], [8.699, 2.351, 18.974], [7.022, 3.739, 24.516], [3.55, 3.171, 16.795], [3.519, 3.736, 24.518], [0.025, 7.548, 22.964], [5.27, 4.886, 24.081], [8.77, 3.405, 22.701], [4.804, 1.355, 12.86], [3.528, 8.974, 24.502], [8.775, -0.376, 24.089], [7.159, 8.73, 19.324], [5.27, 3.406, 22.706], [0.024, 3.739, 24.51], [7.025, 7.545, 22.968], [3.567, 3.414, 18.731], [0.021, 6.178, 24.436], [5.268, 6.133, 22.49], [1.957, 1.948, 18.89], [8.766, 6.059, 20.413], [5.279, 8.663, 22.686], [1.774, 6.138, 22.485], [1.908, 7.166, 18.669], [3.485, 4.817, 20.469], [7.019, 0.92, 24.473], [0.026, 8.976, 24.502], [0.024, 0.919, 24.463], [8.625, 0.918, 20.42], [3.526, 7.546, 22.965], [7.019, 6.179, 24.444], [6.856, 3.411, 18.889], [10.254, 4.754, 20.094], [9.701, 4.77, 14.958], [7.333, 4.004, 17.146], [8.766, 6.135, 22.486], [7.029, 8.975, 24.507], [7.118, 4.886, 20.261], [0.152, 2.773, 16.997], [0.025, 7.276, 20.774], [1.774, 4.886, 24.074], [5.169, 4.782, 18.648], [7.019, 2.292, 22.999], [0.079, 1.713, 20.736], [5.501, 9.839, 16.535], [8.772, 4.886, 24.076], [8.528, 7.176, 18.752], [7.006, 7.361, 20.875], [5.277, -0.376, 24.09], [1.778, 0.882, 22.51], [0.22, 3.09, 18.878], [8.774, 8.663, 22.684], [1.778, -0.376, 24.088], [5.28, 7.546, 18.889], [2.027, 0.733, 20.465], [3.36, 8.567, 19.059], [3.736, -0.477, 20.412], [7.37, 8.917, 16.575], [4.478, 3.752, 10.666], [6.076, 6.158, 16.56], [8.516, 2.5, 15.509], [9.009, 7.336, 15.258], [5.735, 1.075, 15.864], [-0.056, 8.35, 18.601], [4.621, 2.55, 14.777], [1.935, 3.263, 11.265], [6.986, -0.422, 20.824], [5.254, 2.166, 18.858], [1.664, 4.646, 15.605], [6.794, 2.132, 11.087], [3.588, 2.026, 20.872], [1.628, 0.595, 16.697], [6.713, 3.18, 13.67], [4.81, 8.633, 14.985]]}, "run_times": ["melt and quench of 2 cells with the learned potential PET-MAD, 64 runs (161 atoms): 1,936 to 6,638 s each on 4 vCPUs (AMD EPYC, Intel Xeon).", "r²SCAN relaxation, 128 runs (161 atoms): 107 to 960 s each on 16 vCPUs (AMD EPYC, Intel Xeon).", "HSE06 single point, 4 runs (161 atoms): 423 to 945 s each on 16 vCPUs (AMD EPYC, Intel Xeon)."]}